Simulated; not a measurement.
{"property": "adsorption energy", "adsorbate": "SiHCl3", "adsorbate_name": "trichlorosilane", "adsorbate_formula": "HCl3Si", "surface": "a free monolayer of h-BN", "series": ["Adsorption of the chlorosilanes on a free monolayer of h-BN, changing the number of Cl", "Adsorption of SiHCl3 on layered materials, changing the material"], "definition": "The energy of the slab with one adsorbate, less those of the relaxed clean slab and the free adsorbate, so that a negative one means binding. It has no zero-point, thermal or spin–orbit term.", "method": "Plane-wave PAW DFT, with a dipole correction and Gaussian smearing of 0.01 eV, extrapolated to none. r²SCAN+rVV10 relaxed the slabs at a cutoff of 570 eV with the Γ point. rev-vdW-DF2, RPBE-D3, HSE06-D3 and ωB97M-V are self-consistent single points on those structures, at 510 eV (570 for ωB97M-V). D3 is the dftd3 library's, with zero damping for RPBE and Becke–Johnson damping for HSE06. The free adsorbate is in a box, at Γ. The DFT code's cutoffs are the middle of a smooth edge, and its single points have its search for lower electronic states. The slab's runs have no spin, and that with the adsorbate was tested for a magnetic state.", "slab": "The sheet has the bulk crystal's lattice, and one atom is held so that it can't drift. Its cell has 25 B and 25 N, and one adsorbate on one side, which is 0.74 per nm².", "search": "The learned potential PET-MAD with D3 and another learned potential proposed poses from 208 starts and 48 further moves. DFT took a few steps in 10 trials, and went on to relax 4. The search was for the whole molecule, and didn't look for its reactions, whose products may lie much lower. Starts were put in contact, so a barrier may lie between the gas and a structure here.", "known_errors": "Against 9 measured energies of hydrocarbons, N₂ and CO on graphite or graphene, r²SCAN+rVV10 passed our check. It missed them by 0.01 eV on average (3% of their mean), and changes between like cases by 0.02 eV (7%). The other methods' errors in the energies were 6% in rev-vdW-DF2 and 6% in RPBE-D3. None of those adsorbates had Cl or Si, so this case counts as unchecked. In 76 adsorptions of molecules on silicon and, less often, its oxide and nitride, mostly weak ones, the mean differences from our values corrected to CCSD(T) were 8% (0.05 eV) for r²SCAN+rVV10, 10% for rev-vdW-DF2, 12% for ωB97M-V, 15% for RPBE-D3 and 17% for HSE06-D3. In 70 random cases, two searches that were at least as thorough as this one differed by over 0.05 eV in five (by up to 1.2 eV, or about 50%), and in a sixth only one of them found a minimum with the molecule whole. So a lower structure is missed in a few per cent or more. In 25 cases, 1.3 to 2 times the area moved the energy by 0.02 eV on average (1%), and 0.19 at most. In 27 cases on nine crystalline faces, a slab half as thick again moved it by 0.01 eV on average (1%) and 0.08 at most, but on rutile TiO₂(110) the thickness moved it by up to 0.3 eV (12%).", "adsorption_energy_eV": {"r²SCAN+rVV10": -0.36, "rev-vdW-DF2": -0.34, "RPBE-D3": -0.33, "HSE06-D3": -0.43, "ωB97M-V": -0.42}, "agreement": "The 5 functionals agree on the sign. They span 0.10 eV, or 28% of r²SCAN+rVV10's value.", "in_r²SCAN+rVV10": {"geometry": {"about": "A bond here is a distance within 0.4 Å of the sum of two covalent radii, or 0.3 Å with H.", "binding": "No atom of it is within bonding distance of the surface, and it has no ordinary hydrogen bond.", "pair_that_comes_nearest_to_a_bond_ang": {"adsorbate Cl to surface B": 3.59}, "height_of_its_lowest_Cl_over_the_outermost_B_and_N_ang": 3.34, "its_most_changed_bonds_free_and_adsorbed_ang": {"Si–Cl": [[2.03, 2.031], [2.03, 2.03], [2.03, 2.03]], "Si–H": [[1.466, 1.466]]}, "largest_move_in_the_slab_but_for_H_ang": {"N": 0.06}, "shortest_distance_to_its_periodic_images_ang": 9.18}, "parts_of_the_energy_eV": {"straining_the_slab": 0.0, "straining_the_adsorbate": 0.0, "joining_the_two_in_those_shapes": -0.36}, "rVV10's_term_within_the_whole_eV": -0.24, "bader_charges_e": {"net_on_the_adsorbate's_atoms": 0.0}, "dipole_of_the_free_adsorbate_debye": 0.76, "shift_of_the_vacuum_level_on_adsorption_eV": -0.21, "vibrations": {"about": "Harmonic and unscaled. The slab is fixed. Modes against the surface are rough, and those under 100 cm⁻¹ aren't listed.", "free_per_cm": [2303, 805, 803, 595, 593, 489, 250, 173, 173], "adsorbed_per_cm": [2303, 799, 799, 590, 590, 488, 248, 172, 172], "change_of_zero_point_energy_on_adsorption_eV": 0.01}, "structure": {"about": "In Å, from the slab's nearest atom, with z along the outward normal.", "cell_ang": [[12.503, 0.0, 0.0], [-6.251, 10.828, 0.0], [0.0, 0.0, 21.0]], "adsorbate": ["Si 2.50 -1.44 4.04", "H 2.50 -1.44 5.51", "Cl 2.50 -3.36 3.37", "Cl 4.16 -0.49 3.37", "Cl 0.84 -0.49 3.37"], "nearest_atoms_of_the_slab": ["N 0.00 0.00 0.00", "N 5.00 0.00 0.00", "N 2.50 -4.33 0.00", "B 0.00 -1.44 0.01", "B 1.25 0.72 0.01", "B 5.00 -1.44 0.01", "B 3.75 0.72 0.01", "B 3.75 -3.61 0.01", "B 1.25 -3.61 0.01", "N 1.25 -2.17 0.00", "N 2.50 0.00 0.00", "N 3.75 -2.17 0.00", "B 2.50 -1.44 0.00"]}}, "orbital_levels_from_the_vacuum_eV": {"about": "A thin slab's edges differ from a thick crystal's, and may be those of either face. An empty level within 1.2 eV of the vacuum is left out.", "r²SCAN+rVV10": {"clean_slab_over_the_whole_zone": {"highest_filled": -6.03}, "free_adsorbate": {"highest_filled": -8.33}, "clean_slab_on_the_mesh": {"highest_filled": -6.44}, "with_the_adsorbate_on_the_mesh": {"highest_filled": -6.24, "shares_of_those_on_the_adsorbate": [0.0]}}, "HSE06": {"clean_slab_over_the_whole_zone": {"highest_filled": -6.57}, "free_adsorbate": {"highest_filled": -9.01}, "clean_slab_on_the_mesh": {"highest_filled": -7.0}, "with_the_adsorbate_on_the_mesh": {"highest_filled": -6.81, "shares_of_those_on_the_adsorbate": [0.0]}}}, "runs_below": "They are those on the slab with its adsorbate, and any that ran out of memory. The references' had like inputs, and are left out with their warnings. The first steps were stopped after six on purpose, which the DFT code can call a failure.", "run_times": ["relaxations with a learned potential, and not DFT (55 atoms): 11 s on one shared H100.", "search for poses with the learned potential PET-MAD-S 1.6.0 and D3 (55 atoms): 512 s on 16 vCPUs (AMD EPYC).", "r²SCAN+rVV10 first steps from several poses in the DFT code, 3 runs (55 atoms): 124 to 179 s each on 8 vCPUs (AMD EPYC, Intel Xeon).", "r²SCAN+rVV10 relaxation, 4 runs (55 atoms): 31 to 187 s each on 8 vCPUs (Intel Xeon).", "r²SCAN+rVV10 forces at displaced structures, for vibrations, in the DFT code (55 atoms): 492 s on 8 vCPUs (AMD EPYC).", "r²SCAN+rVV10 single point, 2 runs (55 atoms): 110 to 163 s each on 8 vCPUs (AMD EPYC, Intel Xeon).", "rev-vdW-DF2 and RPBE single points (55 atoms): 54 s on 8 vCPUs (Intel Xeon).", "HSE06 single point (55 atoms): 93 s on 8 vCPUs (AMD EPYC).", "ωB97M-V single point (55 atoms): 1,018 s on 8 vCPUs (Intel Xeon)."]}